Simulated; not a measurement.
{"formula": "C28H22N2Nd2O18", "space_group": "P-1", "property": "relaxed structure and formation energy", "method": {"name": "r²SCAN+rVV10", "program": "our DFT code", "known_error": "On molecular and organic crystals with hydrogen in our tests, none with a Hubbard U, it put 14 formation energies 0.1 eV per atom below their measured enthalpies, and made volumes 5% too small, on average. Its competing phases and elements may have used any of our builds. Put on one zero, their energies agreed within 0.13 meV per atom in nine of ten, but about one magnetic run in fifty ended in another state."}, "notes": ["The hull is built from a list of measured and predicted phases of these elements, in the same method. Most of those were relaxed by a learned potential and then loosely by DFT, which in a few left the potential's cell as it was.", "The formation energy leaves out zero-point energy, which matters with so much hydrogen.", "An organic compound can lie far above the hull and still keep, since its bonds change only over high barriers.", "The groups are judged by their atoms' distances, and leave out bonds to metals.", "A label such as H1 counts that element's sites, in the structure's order.", "Our list of phases has no other structure of this formula, so none was compared.", "Nd is calculated as trivalent, with its 4f electrons held in the core, so their moment and levels are left out. Its PAW file is pslibrary's, regenerated with an added f projector that was set by agreement with VASP.", "Holding 4f in the core leaves false steps in formation energy from one lanthanide to the next. In our tests against measurement, and relative to La₂O₃, the sesquioxides in plain r²SCAN are bound too weakly by 0.4 eV for each Pr, 0.25 for Nd and 0.1 for Sm, and too strongly by up to 0.1 for Tb to Er and 0.2 for Tm. Gd's and Lu's, with 4f in the valence, are 0.15 and 0.2 too weak on that scale. The steps are smaller in alloys. The energy above the hull mostly cancels these steps. A frozen 4f shell overstates the lanthanides' contraction. In our r²SCAN tests against measured cells, insulators' volumes were typically 2% too large with Pr or Nd and 1 to 2% too small with Dy to Tm, against 0.5% too large with Y, La or Lu.", "The gap in r²SCAN+rVV10 is usually too narrow, but the 4f levels that are left out, above all Pr's and Tb's, can really lie inside a wide gap, and make the real one narrower still."], "structure": {"cell": {"a": 7.275, "b": 8.508, "c": 11.87, "alpha": 74.52, "beta": 86.93, "gamma": 85.4}, "sites": [["N", "2i", 0.0076, 0.2061, 0.0661], ["H", "2i", 0.0603, 0.0996, 0.3552], ["H", "2i", 0.093, 0.115, 0.5637], ["H", "2i", 0.102, 0.3754, 0.8502], ["H", "2i", 0.0964, 0.304, 0.5309], ["H", "2i", 0.1408, 0.7278, 0.7961], ["H", "2i", 0.1794, 0.1323, 0.9392], ["H", "2i", 0.2118, 0.1591, 0.7177], ["H", "2i", 0.3636, 0.7549, 0.9123], ["H", "2i", 0.3903, 0.956, 0.0818], ["H", "2i", 0.4176, 0.1316, 0.7445], ["H", "2i", 0.4291, 0.3817, 0.9278], ["Nd", "2i", 0.2989, 0.689, 0.4964], ["C", "2i", 0.024, 0.8024, 0.8182], ["C", "2i", 0.0453, 0.6279, 0.1313], ["C", "2i", 0.0753, 0.4825, 0.3399], ["C", "2i", 0.0882, 0.1009, 0.2646], ["C", "2i", 0.1166, 0.703, 0.0211], ["C", "2i", 0.1586, 0.1215, 0.032], ["C", "2i", 0.1624, 0.5584, 0.2229], ["C", "2i", 0.2382, 0.9999, 0.2339], ["C", "2i", 0.2744, 0.0241, 0.1116], ["C", "2i", 0.3066, 0.6973, -0.0015], ["C", "2i", 0.3542, 0.5581, 0.2031], ["C", "2i", 0.4073, 0.0432, 0.515], ["C", "2i", 0.423, 0.6224, 0.0895], ["C", "2i", 0.4888, 0.4815, 0.2977], ["O", "2i", 0.0217, 0.2133, 0.574], ["O", "2i", 0.0808, 0.5707, 0.6575], ["O", "2i", 0.1648, 0.4756, 0.4299], ["O", "2i", 0.2668, 0.9602, 0.5361], ["O", "2i", 0.2948, 0.1193, 0.7817], ["O", "2i", 0.3342, 0.8939, 0.3081], ["O", "2i", 0.4077, 0.1889, 0.5164], ["O", "2i", 0.4277, 0.6515, 0.7039], ["O", "2i", 0.4823, 0.4449, 0.6244]], "relaxed_in": "r²SCAN+rVV10", "before_relaxation": {"source": "a measured one from the Crystallography Open Database", "space_group": "P-1", "cell": {"a": 7.36, "b": 8.612, "c": 12.045, "alpha": 74.1, "beta": 87.67, "gamma": 86.01}, "sites": [["N", "2i", 0.0093, 0.2109, 0.0642], ["H", "2i", 0.0683, 0.1057, 0.3379], ["H", "2i", 0.078, 0.121, 0.572], ["H", "2i", 0.0831, 0.3797, 0.8565], ["H", "2i", 0.09, 0.285, 0.538], ["H", "2i", 0.114, 0.7329, 0.8001], ["H", "2i", 0.1769, 0.1297, 0.9557], ["H", "2i", 0.226, 0.163, 0.734], ["H", "2i", 0.3476, 0.733, 0.9285], ["H", "2i", 0.3652, 0.9674, 0.0883], ["H", "2i", 0.407, 0.121, 0.758], ["H", "2i", 0.4597, 0.39, 0.9206], ["Nd", "2i", 0.2995, 0.6887, 0.4959], ["C", "2i", 0.0193, 0.7967, 0.8215], ["C", "2i", 0.0425, 0.6244, 0.1321], ["C", "2i", 0.0712, 0.4849, 0.3409], ["C", "2i", 0.0881, 0.1043, 0.2614], ["C", "2i", 0.1142, 0.6975, 0.0238], ["C", "2i", 0.1539, 0.1216, 0.0336], ["C", "2i", 0.1583, 0.5566, 0.2246], ["C", "2i", 0.2302, 0.9984, 0.234], ["C", "2i", 0.2647, 0.0218, 0.1129], ["C", "2i", 0.3002, 0.6901, 0.0024], ["C", "2i", 0.3471, 0.555, 0.2058], ["C", "2i", 0.4091, 0.041, 0.5164], ["C", "2i", 0.4153, 0.6173, 0.0936], ["C", "2i", 0.483, 0.4805, 0.3002], ["O", "2i", 0.02, 0.2105, 0.5674], ["O", "2i", 0.0833, 0.5671, 0.6564], ["O", "2i", 0.1609, 0.482, 0.429], ["O", "2i", 0.2715, 0.9565, 0.536], ["O", "2i", 0.3005, 0.1214, 0.7857], ["O", "2i", 0.3207, 0.8913, 0.3076], ["O", "2i", 0.4107, 0.1832, 0.5214], ["O", "2i", 0.4333, 0.6495, 0.7011], ["O", "2i", 0.4881, 0.4471, 0.6226]]}}, "values": {"formation_energy_eV_per_atom": -0.746, "energy_above_hull_meV_per_atom": 172, "band_gap_eV": 3.33, "gap_is_direct": false, "least_direct_gap_eV": 3.37, "density_g_per_cm3": 2.27, "volume_Å3_per_atom": 9.8, "magnetic_order_without_4f_moments": "none", "covalent_groups_of_non_metals_per_formula_unit": {"C13H7NO5": 2, "H2O": 4, "C2O4": 1}, "dimensions_of_bonding": 3, "is_polar": false, "nearest_neighbours_Å": {"H–O": 0.97, "H–C": 1.08, "C–O": 1.24, "C–C": 1.36, "N–C": 1.36, "Nd–O": 2.43}, "neighbours": {"N": "3 C (1 at 1.36, 1 at 1.37 and 1 at 1.43 Å)", "H1, H3, H5, H6, H8, H9 and H11": "1 C at 1.08 to 1.09 Å", "H2 and H10": "1 O at 0.98 Å, facing 1 O at 1.83 to 1.89 Å (O–H···O 167 to 168°)", "H4": "1 O at 0.99 Å, facing 1 O at 1.71 Å (O–H···O 162°)", "H7": "1 O at 0.97 Å, facing 1 O at 2.18 Å (O–H···O 172°)", "Nd": "9 O at 2.43 to 2.61 Å", "C1 and C6": "1 H at 1.08 Å, 1 C at 1.36 Å and 1 N at 1.36 to 1.37 Å (C–C–N 121°)", "C2, C4, C9, C10 and C13": "1 H at 1.08 to 1.09 Å and 2 C at 1.36 to 1.43 Å (C–C–C 119 to 122°)", "C3, C12 and C14": "2 O at 1.24 to 1.28 Å (122 to 125° apart) and 1 C at 1.50 to 1.55 Å", "C5": "2 C at 1.39 Å and 1 N at 1.43 Å", "C7 and C11": "3 C at 1.39 to 1.51 Å", "C8": "1 O at 1.27 Å and 2 C at 1.42 and 1.43 Å", "O1": "2 H at 0.98 and 0.99 Å (104° apart) and 1 Nd at 2.52 Å", "O2, O3, O4, O6, O7 and O8": "1 C at 1.24 to 1.27 Å and 1 Nd at 2.43 to 2.61 Å", "O5": "2 H at 0.97 and 0.98 Å (104° apart)", "O9": "1 C at 1.28 Å and 2 Nd at 2.50 and 2.55 Å"}, "lowest_mixture_of_other_formulas": [{"formula": "C", "share_of_atoms": 0.34}, {"formula": "(NH4)4(CO3)(HCO3)2·H2O", "space_group": "Fmm2", "share_of_atoms": 0.257, "formation_energy_eV_per_atom": -0.915, "structure_is_from": "the Materials Project"}, {"formula": "H2O", "space_group": "R-3", "share_of_atoms": 0.208, "formation_energy_eV_per_atom": -1.067, "structure_is_from": "the Materials Project"}, {"formula": "Nd(CO3)(OH)", "space_group": "P2_12_12_1", "share_of_atoms": 0.194, "formation_energy_eV_per_atom": -2.371, "structure_is_from": "the Materials Project"}], "energy_above_that_mixture_meV_per_atom": 172}, "measured": ["Measured at an unlisted temperature: a = 7.360 Å, b = 8.612 Å, c = 12.045 Å, α = 74.10°, β = 87.67° and γ = 86.01° (Feng et al., Dalton transactions, 2013; COD 7023148). The relaxed volume is 3.7% smaller. In the measured cell, the relaxed fractional coordinates put every atom but H within 0.11 Å of its measured place, and every H within 0.27 Å. A measured place of H is often rough, above all where it was found with X-rays, which hardly see H and put it too near the atom that it is bonded to."], "notes_on_the_results": {"notes": ["DFT reaches this structure both by itself and after a learned potential has taken the relaxation's first steps. No distortion of lower symmetry was looked for, except any that an order of spins or orbitals brings, so the crystal may be unstable against one.", "Through its 9 O, Nd shares an edge with 1 Nd. That count leaves out N and C.", "The formation energy is relative to N₂ molecules, H₂ molecules, double hcp Nd, graphite and O₂ molecules.", "No moments survive from a start with parallel spins.", "The band gap is indirect, from the zone-boundary point k = (0, 0.5, 0.5) to the zone-boundary point k = (0.5, 0, 0.5). The least direct gap lies at the zone-boundary point k = (0.5, 0.5, 0). Here k is in the reciprocal axes of the conventional cell."]}, "run_times": {"relaxation_and_ground_state": ["The learned potential PET-OMat, first guess at the structure, which DFT may not use (72 atoms): 38 s on 4 vCPUs (AMD EPYC).", "Our DFT code, r²SCAN+rVV10 single point, 2 runs (72 atoms, 18 k-points, spin-polarised): 25 to 28 s each on 16 vCPUs (AMD EPYC).", "Our DFT code, r²SCAN+rVV10 relaxation, 4 runs (72 atoms): from 22 s (12 k-points, 5 steps) to 44 s (18 k-points, 12 steps) on 16 vCPUs (AMD EPYC), summing to 2.1 min.", "Our DFT code, r²SCAN+rVV10 single point with band energies, 3 runs (72 atoms, 18 k-points): from 16 s (bands at 15 k-points) to 48 s (bands at 96 k-points) on 16 vCPUs (AMD EPYC), summing to 91 s.", "Together these used 75 vCPU-minutes."]}}